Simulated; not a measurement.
{"material": "amorphous Si₄₅H₄₀N₁₅ at 2.065 g/cm³", "nominal_atomic_percent": {"H": 40.0, "N": 15.0, "Si": 45.0}, "how_its_cells_were_made": "Learned potentials (NEPs) cooled 6 melts of about 140 atoms (starting temperature 2700 to 3100 K) at 5.9 to 27 K/ps, at the stated density. Of several coolings of each, the amorphous one of lowest energy was annealed by the learned potential PET-MAD. The amorphous ones were 3 from NEP89 and 3 from the NEP fitted to PBEsol. VASP, in r²SCAN+rVV10 without spin, then relaxed each glass's atoms at 0 K. Springs hindered gas molecules from forming while it was hot. The density is an input. So fast a quench leaves far more dangling bonds than a real film has, and the composition may really crystallise or unmix.", "cell": "Number 3 of 6. One cell's values scatter about the glass's.", "atoms_in_the_cell": {"H": 55, "N": 21, "Si": 62}, "structure": {"method": "A learned potential's quench, last relaxed in r²SCAN+rVV10 by our DFT code.", "cubic_cell_side_angstrom": 11.891, "positions_angstrom": {"H": [[2.65, 7.82, 9.58], [0.36, 6.36, 7.98], [10.33, 2.93, 3.38], [0.4, 11.14, 5.49], [11.48, 7.35, 1.41], [11.83, 0.35, 7.57], [9.63, 11.81, 9.37], [3.37, 4.51, 2.48], [3.89, 5.73, 10.5], [6.75, 6.37, 1.25], [7.94, 4.63, 0.08], [5.01, 10.08, 11.1], [7.88, 6.8, 11.13], [5.11, 8.22, 9.52], [4.63, 7.17, 0.31], [7.97, 11.61, 10.92], [0.97, 8.95, 10.83], [0.93, 10.0, 7.53], [0.38, 8.09, 6.46], [1.5, 11.49, 9.61], [6.33, 7.43, 6.56], [2.48, 6.06, 3.89], [2.7, 6.48, 6.15], [8.27, 4.11, 10.0], [9.92, 11.62, 5.93], [2.74, 3.6, 10.56], [6.5, 9.86, 1.48], [11.5, 10.37, 9.14], [2.74, 6.37, 1.41], [0.04, 1.54, 5.69], [2.98, 2.56, 2.15], [0.54, 6.41, 2.58], [8.86, 4.39, 2.1], [6.12, 8.31, 11.7], [1.1, 8.56, 1.43], [9.46, 3.18, 11.61], [10.35, 8.67, 7.33], [1.67, 2.51, 7.43], [4.17, 7.07, 7.97], [9.64, 0.63, 3.93], [1.28, 1.95, 10.04], [6.43, 5.63, 8.56], [7.65, 11.72, 1.95], [2.23, 1.98, 4.84], [4.35, 0.29, 4.64], [10.32, 5.53, 3.62], [8.72, 1.83, 10.02], [4.78, 6.28, 4.82], [10.06, 4.91, 11.66], [10.84, 10.82, 4.25], [5.95, 5.57, 11.01], [1.09, 4.55, 6.35], [3.01, 4.28, 5.02], [9.09, 10.08, 9.81], [0.27, 4.55, 1.94]], "N": [[5.29, 3.63, 4.07], [4.97, 3.66, 9.24], [3.81, 9.67, 5.93], [2.48, 0.05, 6.94], [4.1, 2.28, 6.35], [7.86, 0.54, 7.31], [9.12, 2.52, 5.6], [7.26, 3.58, 7.27], [4.82, 4.91, 6.71], [4.59, 1.95, 11.48], [3.74, 10.42, 8.91], [5.21, 11.76, 7.07], [7.23, 1.82, 0.3], [7.84, 2.26, 3.01], [5.69, 4.01, 1.28], [6.51, 1.58, 5.23], [6.57, 10.3, 8.91], [3.47, 1.35, 9.04], [5.3, 1.51, 2.35], [2.58, 4.99, 8.34], [6.27, 1.12, 9.49]], "Si": [[8.42, 5.02, 7.16], [2.94, 11.74, 9.76], [0.22, 4.42, 5.15], [0.87, 11.33, 6.87], [9.28, 2.07, 3.96], [5.33, 6.7, 3.51], [0.65, 4.03, 0.6], [10.47, 0.9, 1.38], [6.61, 5.18, 0.38], [10.05, 7.21, 1.02], [1.93, 2.15, 1.18], [0.87, 5.15, 8.69], [5.66, 10.26, 2.63], [8.95, 9.24, 0.96], [3.31, 7.62, 0.84], [7.15, 10.35, 4.56], [0.74, 5.78, 10.91], [8.88, 8.88, 7.17], [5.88, 4.38, 7.96], [8.13, 1.2, 1.66], [9.33, 4.88, 9.28], [10.15, 3.79, 6.26], [0.64, 8.27, 5.01], [7.68, 2.09, 6.43], [6.49, 11.87, 8.21], [5.03, 0.96, 5.78], [0.52, 1.08, 2.68], [4.84, 4.61, 2.67], [4.31, 3.79, 5.5], [7.66, 6.96, 3.84], [2.1, 11.24, 3.02], [3.41, 0.72, 0.03], [7.58, 1.13, 10.64], [0.51, 9.87, 1.82], [7.97, 9.31, 9.25], [10.97, 9.44, 3.71], [7.76, 7.06, 6.18], [2.89, 1.68, 7.43], [1.91, 7.8, 10.87], [11.71, 1.77, 9.87], [4.09, 8.54, 2.9], [3.77, 10.83, 7.22], [10.93, 11.46, 9.96], [2.64, 9.48, 4.57], [6.24, 2.26, 3.65], [5.11, 9.69, 9.66], [10.73, 10.72, 0.34], [0.79, 2.25, 4.61], [9.21, 5.72, 2.64], [5.67, 2.35, 0.85], [4.25, 0.09, 2.11], [3.52, 4.52, 9.73], [3.53, 5.95, 7.24], [11.07, 3.5, 8.43], [7.53, 8.24, 11.27], [10.82, 2.64, 11.81], [5.27, 8.97, 5.2], [10.37, 6.17, 10.89], [8.56, 11.15, 6.28], [1.01, 6.26, 3.96], [4.86, 2.05, 9.79], [8.63, 9.02, 3.28]]}}, "density": {"method": "It's an input.", "g_per_cm3": 2.06}, "pressure": {"method": "The static pressure at that density, in r²SCAN+rVV10 by our DFT code.", "known_error": "It was within 1.5 GPa of VASP's in 19 films. It depends on the quench, and isn't a prediction of a deposited film's stress.", "gpa": 2.9}, "thermal_conductivity": {"method": "Calculated by the harmonic theory of Allen and Feldman, in r²SCAN+rVV10 without spin, by our plane-wave PAW DFT code. That relaxed the cell's atoms again at its volume, to 0.003 eV/Å, and found its force constants by perturbation theory, at 500 eV and the k-point (¼, ¼, ¼). They were interpolated to 4×4×4 wavevectors, with the long-ranged forces of the Born charges. A mode's diffusivity sums its couplings to the others by the heat flux, and we gave that sum's delta function a Gaussian's standard deviation of 1.4 meV, which is four spacings of the lower half of the modes. The modes have Bose–Einstein statistics, and the structure is frozen at every temperature. Anharmonicity, the long free paths of sound waves, any electrons' heat and a film's interfaces are left out.", "known_error": "It failed its check, and can read far too low. For 17 films of silicon nitride, silicon and carbon at room temperature, it gave a median 0.7 of the measured value, and 0.4 to 1.0 for eight in ten. It told them apart no better than one constant does. Hydrogenated silicon came out at a third of the measured value, and a bulk diamond-like carbon at under a tenth. Three carbon films read 0.8 to 1.5 at room temperature, and 0.4 to 0.9 at 100 K.", "at_300_k_w_per_m_k": 0.566, "along_x_y_and_z_at_300_k_w_per_m_k": [0.517, 0.468, 0.712], "by_temperature_w_per_m_k": {"100 K": 0.308, "150 K": 0.409, "200 K": 0.478, "250 K": 0.528, "300 K": 0.566, "400 K": 0.615, "500 K": 0.645, "600 K": 0.663}}, "dielectric_response": {"method": "Perturbation theory in r²SCAN+rVV10 by our DFT code, on a shifted 2×2×2 mesh, with the ions' part from the harmonic modes at Γ. One soft mode can dominate that part in a cell.", "known_error": "These weren't checked against measurements, and defect levels in a quenched cell's gap can inflate them. In 16 cells the electronic constant was a median 7% above that of a method in VASP, and the static one 11%.", "electronic_dielectric_constant": 6.58, "static_dielectric_constant": 8.93, "mean_born_charges_e": {"H": -0.51, "N": -2.74, "Si": 1.38}}, "run_times": ["r²SCAN+rVV10 relaxation, perturbation theory with a field and Allen–Feldman sums in our DFT code (138 atoms): 2,072 s on 16 vCPUs (AMD EPYC)."]}